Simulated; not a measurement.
{"formula": "ZrW2O8", "space_group": "P2_13", "property": "relaxed structure and ground state", "method": {"name": "r²SCAN", "program": "VASP 6.6.1", "in_general": "The crystal is relaxed with density functional theory in VASP, a plane-wave PAW code, using r²SCAN, a meta-GGA functional, with spin. DFT starts from a learned potential's guess (PET-MAD or PET-OMat) where that lies near the starting structure, and from the starting structure too where the guess goes far. A few collinear magnetic orders are tried wherever a moment survives, and the relaxation keeps the starting symmetry unless such an order lowers it. All this is at 0 K, for perfectly ordered crystals, without zero-point energy, spin–orbit coupling, a Hubbard U or long-range dispersion forces. VASP gives the energies, forces and stresses, and our own optimiser moves the atoms and the cell, with the stress corrected for the finite cutoff."}, "structure": {"cell": {"a": 9.212}, "sites": [["Zr", "4a", 0.2516, 0.2516, 0.2516], ["W", "4a", 0.5916, 0.5916, 0.5916], ["W", "4a", 0.8496, 0.8496, 0.8496], ["O", "4a", 0.4841, 0.4841, 0.4841], ["O", "4a", 0.7407, 0.7407, 0.7407], ["O", "12b", 0.036, 0.8063, 0.8164], ["O", "12b", 0.0441, 0.3035, 0.1883]], "relaxed_in": "r²SCAN", "starting_structure": "a measured one from the Crystallography Open Database", "before_relaxation": {"space_group": "P2_13", "cell": {"a": 9.155}, "sites": [["Zr", "4a", 0.2515, 0.2515, 0.2515], ["W", "4a", 0.5913, 0.5913, 0.5913], ["W", "4a", 0.8509, 0.8509, 0.8509], ["O", "4a", 0.4833, 0.4833, 0.4833], ["O", "4a", 0.7414, 0.7414, 0.7414], ["O", "12b", 0.0381, 0.8058, 0.82], ["O", "12b", 0.0427, 0.3026, 0.1883]]}}, "values": {"volume_Å3_per_atom": 17.77, "density_g_per_cm3": 4.99, "formation_energy_eV_per_atom": -2.658, "cohesive_energy_eV_per_atom": 6.67, "band_gap_eV": 4.14, "least_direct_gap_eV": 4.21, "magnetic_order": "none"}, "measured": ["Measured at an unlisted temperature: a = 9.155 Å (Acta Crystallographica C 51, 2210, 1995; COD 1000396). The relaxed volume is 1.9% larger. In the measured cell, the relaxed fractional coordinates put every atom within 0.04 Å of its measured place."], "notes_on_the_results": {"notes": ["Relaxed ZrW₂O₈: space group P2_13, 44 atoms in the primitive cell, 17.77 Å³ per atom, 4.99 g/cm³", "Neighbours: Zr has 6 O (3 at 2.05 and 3 at 2.11 Å) [ZrO₆ octahedron]. W1 has 5 O (1 at 1.72, 3 at 1.81 and 1 at 2.38 Å). W2 has 4 O (1 at 1.74 and 3 at 1.79 Å) [WO₄ tetrahedron]. O1 has 1 W at 1.72 Å. O2 has 2 W at 1.74 and 2.38 Å (180° apart). O3 and O4 have 1 W at 1.79 to 1.81 Å and 1 Zr at 2.05 to 2.11 Å (W–O–Zr 155 to 173°). The shortest Zr–W distance is 3.78 Å.", "Formation energy: −2.658 eV per atom, from ω-Zr (space group P6/mmm, lower in r²SCAN than its usual form), bcc W (space group Im-3m) and O₂ molecules.", "Magnetism: no moments survive from a start with parallel spins.", "Band gap (r²SCAN): 4.14 eV, indirect, from R to a point near k = (0.43, 0, 0). The least direct gap is 4.21 eV, at a point near k = (0.43, 0, 0). Here k is in the reciprocal axes of the conventional cell."]}, "run_times": {"this_calculation": ["The learned potential PET-MAD, first guess at the structure, which DFT may not use (44 atoms): 13 s on 4 vCPUs (Intel Xeon).", "VASP, r²SCAN single point (44 atoms, 2×2×2 k-mesh, spin-polarised, light settings): 22 min on 4 vCPUs (Intel Xeon).", "VASP, r²SCAN single point (44 atoms, 32 k-points): 9.0 min on 16 vCPUs (AMD EPYC).", "The learned potential PET-OMat, finite-difference Hessian to precondition DFT's relaxation (44 atoms): 11 s on 4 vCPUs (Intel Xeon).", "VASP, r²SCAN relaxation (44 atoms, 2×2×2 k-mesh, 4 steps): 21 min on 16 vCPUs (AMD EPYC).", "VASP, r²SCAN single point with band energies (44 atoms, 3×3×3 k-mesh, bands at 88 k-points): 67 min on 16 vCPUs (AMD EPYC).", "Together these used 27 vCPU-hours."]}}